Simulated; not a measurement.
{"series": "H2O* → OH* + H* on tetragonal WSi₂(112)", "what_changes": "the layer that covers the face", "about": "These values are gathered from the members' own records, and the series may have further members that aren't given here. A pair of members is compared in the methods that have both. The methods disagree on it if two put it in opposite orders, each by more than any stated margin, and it's otherwise too close to tell if one is within that margin. Signs are counted likewise. A percentage is null where the mean size is within the margin. Agreement between methods doesn't show that they're right.", "quantities": [{"quantity": "the top above the free molecule, in eV", "methods_and_checks": ["Plane-wave PAW DFT. rev-vdW-DF2 made the structures and vibrations, from starts that learned potentials proposed, and r²SCAN+rVV10, optB88-vdW and RPBE are single points on those structures. optB88-vdW is close kin to rev-vdW-DF2, so their agreement shows little. RPBE has no dispersion, so it binds large fragments too weakly, to the slab and to each other. A star marks what is adsorbed. Energies are electronic, with no zero-point energy unless they say so. PET-MAD ran with D3 dispersion. A covered cell keeps its whole layer, and no barrier to getting through that is counted. Against 15 barriers of small molecules on Ru, Rh, Ir and NiAl, derived from measurements (three are those of functionals that match molecular beams, one of them RPBE), the mean absolute error was 0.41 eV (46% of the mean size) in rev-vdW-DF2, 0.50 (55%) in r²SCAN+rVV10, 0.35 (39%) in optB88-vdW and 0.16 (18%) in RPBE. On average rev-vdW-DF2 put the 7 from the gas 0.56 eV (77%) too low, the 5 splittings on the surface 0.29 eV (31%) too low and the 3 recombinations 0.28 eV (22%) too high. In rev-vdW-DF2, 29 differences between them of over 0.2 eV (0.87 on average) were 58% off, and 86% had the right sign. So rev-vdW-DF2 missed our pass mark (0.2 eV and 25%, with differences under 50% off and 85% right in sign). RPBE met it. Trends between faces are barely tested. No measured case had a halogen, a precursor or a large ligand, or was on Mo or a silicide. That check is of clean faces. Among spectators only two values were checked, water's binding among O on Ru and CO's barrier to burning among O on Rh (with 0.44 of a layer, against the measured 0.5), and the mean absolute error was 0.18 eV (20% of the mean size) in rev-vdW-DF2, 0.33 (37%) in r²SCAN+rVV10, 0.18 (21%) in optB88-vdW and 0.27 (30%) in RPBE. These are too few for a pass."], "members": [{"member": "none", "rev-vdW-DF2": -0.06, "r²SCAN+rVV10": -0.16, "optB88-vdW": -0.04, "RPBE": 0.34}, {"member": "O*, 18 in the cell, or 14.5 a nm²", "note": "On the lowest proposed path DFT couldn't converge this step's saddle, so the barrier is only an estimate, which may be too high or too low. Its own record lists doubts. ", "rev-vdW-DF2": 0.14, "r²SCAN+rVV10": -0.1, "optB88-vdW": 0.28, "RPBE": 0.8}], "agreement": {"margin": 0.05, "all methods but RPBE": {"on_each_member's_sign": {"agree": 0, "disagree": 1, "too_close_to_tell": 1}, "on_each_pair's_order": {"agree": 1, "disagree": 0}}, "all methods": {"on_each_member's_sign": {"agree": 0, "disagree": 2}, "on_each_pair's_order": {"agree": 1, "disagree": 0}}, "r²SCAN+rVV10 against rev-vdW-DF2": {"on_each_member's_sign": {"agree": 1, "disagree": 1}, "on_each_pair's_order": {"agree": 1, "disagree": 0}, "mean_difference": -0.17, "mean_absolute_difference_as_percent_of_the_mean_size": 170.0, "mean_absolute_difference_in_changes_between_members_as_percent_of_their_mean_size": 70.0}, "optB88-vdW against rev-vdW-DF2": {"on_each_member's_sign": {"agree": 1, "disagree": 0, "too_close_to_tell": 1}, "on_each_pair's_order": {"agree": 1, "disagree": 0}, "mean_difference": 0.08, "mean_absolute_difference_as_percent_of_the_mean_size": 80.0, "mean_absolute_difference_in_changes_between_members_as_percent_of_their_mean_size": 60.0}, "RPBE against rev-vdW-DF2": {"on_each_member's_sign": {"agree": 1, "disagree": 1}, "on_each_pair's_order": {"agree": 1, "disagree": 0}, "mean_difference": 0.53, "mean_absolute_difference_as_percent_of_the_mean_size": 530.0, "mean_absolute_difference_in_changes_between_members_as_percent_of_their_mean_size": 130.0}}}]}